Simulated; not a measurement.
{"formula": "C2H4ClF6OSb", "space_group": "P2_1/c", "property": "relaxed structure and formation energy", "method": {"name": "r²SCAN+rVV10", "program": "dft", "known_error": "On molecular and organic crystals with hydrogen in our tests, none with a Hubbard U, it put 14 formation energies 0.1 eV per atom below their measured enthalpies, and made volumes 5% too small, on average. Its competing phases and elements may have used any of our builds. Put on one zero, their energies agreed within 0.13 meV per atom in nine of ten, but about one magnetic run in fifty ended in another state."}, "notes": ["The values with spin–orbit coupling rest on a further run, with no atom moved. All the others leave it out.", "The hull is built from a list of measured and predicted phases of these elements, in the same method. Most of those were relaxed by a learned potential and then loosely by DFT, which in a few left the potential's cell as it was.", "The formation energy leaves out zero-point energy, which matters with so much hydrogen.", "The cohesive energy is relative to free atoms, and not to free molecules.", "An organic compound can lie far above the hull and still keep, since its bonds change only over high barriers.", "The groups are judged by their atoms' distances, and leave out bonds to metals.", "A label such as H1 counts that element's sites, in the structure's order.", "In a crystal of molecules, the gap in r²SCAN+rVV10 was typically 35 to 45% narrower than by G₀W₀ in our tests."], "structure": {"cell": {"a": 5.937, "b": 11.634, "c": 10.724, "beta": 92.86}, "sites": [["Sb", "4e", 0.1666, 0.1911, 0.0887], ["H", "4e", 0.1872, 0.6501, 0.7018], ["H", "4e", 0.3631, 0.5703, 0.6012], ["H", "4e", 0.2805, 0.4927, 0.2978], ["H", "4e", 0.4661, 0.7019, 0.6721], ["C", "4e", 0.358, 0.6274, 0.681], ["C", "4e", 0.3748, 0.0097, 0.7135], ["O", "4e", 0.4442, 0.5636, 0.7937], ["Cl", "4e", 0.2741, 0.5625, 0.0904], ["F", "4e", 0.0543, 0.0826, 0.2009], ["F", "4e", 0.1296, 0.7249, 0.4725], ["F", "4e", 0.1429, 0.191, 0.7109], ["F", "4e", 0.1979, 0.0741, 0.9677], ["F", "4e", 0.2861, 0.1997, 0.4799], ["F", "4e", 0.4624, 0.1571, 0.1552]], "relaxed_in": "r²SCAN+rVV10", "before_relaxation": {"source": "a measured one from the Crystallography Open Database", "space_group": "P2_1/c", "cell": {"a": 5.97, "b": 12.019, "c": 10.994, "beta": 92.59}, "sites": [["Sb", "4e", 0.1666, 0.1957, 0.0844], ["H", "4e", 0.2072, 0.6612, 0.7045], ["H", "4e", 0.316, 0.5739, 0.6191], ["H", "4e", 0.3263, 0.5005, 0.2963], ["H", "4e", 0.4516, 0.6797, 0.662], ["C", "4e", 0.3445, 0.6249, 0.6852], ["C", "4e", 0.3831, 0.0107, 0.7176], ["O", "4e", 0.437, 0.5618, 0.7959], ["Cl", "4e", 0.279, 0.5609, 0.1001], ["F", "4e", 0.027, 0.0957, 0.1868], ["F", "4e", 0.1114, 0.735, 0.4849], ["F", "4e", 0.1434, 0.1911, 0.7011], ["F", "4e", 0.1992, 0.0831, 0.9699], ["F", "4e", 0.3122, 0.2049, 0.4847], ["F", "4e", 0.4442, 0.1543, 0.1572]]}}, "values": {"formation_energy_eV_per_atom": -1.397, "energy_above_hull_meV_per_atom": 187, "cohesive_energy_eV_per_atom": 3.87, "band_gap_eV": 4.83, "gap_is_direct": true, "least_direct_gap_eV": 4.83, "density_g_per_cm3": 2.83, "volume_Å3_per_atom": 12.33, "magnetic_order": "none", "formation_energy_with_spin_orbit_eV_per_atom": -1.394, "band_gap_with_spin_orbit_eV": 4.83, "least_direct_gap_with_spin_orbit_eV": 4.83, "covalent_groups_of_non_metals_per_formula_unit": {"C2H4ClO": 1}, "dimensions_of_bonding": 0, "is_polar": false, "nearest_neighbours_Å": {"H–C": 1.08, "C–O": 1.25, "C–Cl": 1.65, "Sb–F": 1.89}, "neighbours": {"Sb": "6 F (3 at 1.89, 2 at 1.90 and 1 at 1.91 Å) [SbF₆ octahedron]", "H1, H2, H3 and H4": "1 C at 1.08 to 1.09 Å", "C1": "3 H (2 at 1.08 and 1 at 1.09 Å) and 1 O at 1.49 Å", "C2": "1 H at 1.09 Å, 1 O at 1.25 Å and 1 Cl at 1.65 Å (O–C–Cl 119°)", "O": "2 C at 1.25 and 1.49 Å (118° apart)", "Cl": "1 C at 1.65 Å", "F1, F2, F3, F4, F5 and F6": "1 Sb at 1.89 to 1.91 Å"}, "lowest_mixture_of_other_formulas": [{"formula": "(H3O)SbF6", "space_group": "I2_13", "share_of_atoms": 0.489, "formation_energy_eV_per_atom": -2.029, "structure_is_from": "the Materials Project"}, {"formula": "HF", "space_group": "Cmc2_1", "share_of_atoms": 0.267, "formation_energy_eV_per_atom": -1.678, "structure_is_from": "our own calculations"}, {"formula": "C", "share_of_atoms": 0.122}, {"formula": "SbCl3", "space_group": "Pnma", "share_of_atoms": 0.089, "formation_energy_eV_per_atom": -1.099, "structure_is_from": "the Materials Project"}, {"formula": "CO2", "space_group": "Pa-3", "share_of_atoms": 0.033, "formation_energy_eV_per_atom": -1.384, "structure_is_from": "the Materials Project"}], "energy_above_that_mixture_meV_per_atom": 187}, "measured": ["Measured at 125 K: a = 5.970 Å, b = 12.019 Å, c = 10.994 Å and β = 92.59° (Inorganic Chemistry, 1999; COD 4321811). The relaxed volume is 6.1% smaller. In the measured cell, the relaxed fractional coordinates put every atom but H within 0.27 Å of its measured place, and every H within 0.36 Å. A measured place of H is often rough, above all where it was found with X-rays, which hardly see H and put it too near the atom that it is bonded to."], "notes_on_the_results": {"notes": ["DFT reaches this structure both by itself and after a learned potential has taken the relaxation's first steps. No distortion of lower symmetry was looked for, except any that an order of spins or orbitals brings, so the crystal may be unstable against one.", "Its volume ends 6% smaller than in the measured structure from which it began. The calculation leaves out thermal and zero-point expansion.", "The strongest bonds, judged by their lengths, form separate C₂H₄OCl and SbF₆ groups, and the shortest contact between those is H–F at 2.06 Å. Between atoms other than H it is C–F at 2.52 Å.", "The formation energy is relative to rhombohedral Sb, H₂ molecules, graphite, O₂ molecules, Cl₂ molecules and F₂ molecules.", "No other structure of this formula was found to lie lower.", "No moments survive from a start with parallel spins.", "The band gap is direct, at the zone-boundary point k = (0.5, 0, 0). Here k is in the reciprocal axes of the conventional cell."]}, "run_times": {"relaxation_and_ground_state": ["The learned potential PET-MAD, first guess at the structure, which DFT may not use (60 atoms): 35 s on 4 vCPUs (AMD EPYC).", "r²SCAN+rVV10 single point, 3 runs (60 atoms): from 12 s (8 k-points) to 31 s (16 k-points, spin-polarised) on 16 vCPUs, summing to 57 s.", "r²SCAN+rVV10 relaxation, 4 runs (60 atoms): from 21 s (8 k-points, 3 steps) to 69 s (12 k-points, 12 steps) on 16 vCPUs (Intel Xeon), summing to 2.6 min.", "r²SCAN+rVV10 single point with band energies, 2 runs (60 atoms, 16 k-points): 50 s (bands at 38 k-points) and 63 s (bands at 49 k-points) on 16 vCPUs (Intel Xeon).", "r²SCAN+rVV10+SOC single point with band energies (60 atoms, 8 k-points, bands at 11 k-points): 56 s on 16 vCPUs (Intel Xeon).", "Together these used 1.7 vCPU-hours."]}}